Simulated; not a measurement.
{"formula": "Ta4CoCu", "space_group": "P4/mcc", "property": "electric field gradients and quadrupole couplings", "method": {"name": "r²SCAN", "program": "dft", "known_error": "In our tests on 74 crystals, 83 quadrupole couplings of various elements lay typically 10% from the measured ones, and within 25% four times in five, though small ones can be far off."}, "notes": ["The gradients are for atoms at rest. Vzz is the tensor's principal value of largest size. A coupling is the size of eQVzz/h, for the isotope's tabulated quadrupole moment Q (Stone, IAEA, INDC(NDS)-0833, 2021).", "Spin–orbit coupling is left out, which can move the gradients at and beside Ta. In our tests it moved some heavy elements' by next to nothing, and Bi's in Bi₂Se₃ by over half.", "The remaining notes are on the crystal's structure and ground state.", "r²SCAN puts the magnetic metals Cr, Fe and Co too low in energy beside many of their compounds, so one that has been made can seem unstable, most of all where that element is among its competing phases."], "caution": "Some of these results are doubtful; see the notes after them.", "values": {"sites": {"Ta": {"Vzz_1e21_V_per_m2": 10.4, "asymmetry": 0.53, "isotope": "181Ta", "quadrupole_coupling_size_MHz": 797, "highest_NQR_line_MHz": 166}, "Co": {"Vzz_1e21_V_per_m2": 0.62, "asymmetry": 0.0, "isotope": "59Co", "quadrupole_coupling_size_MHz": 6.25, "highest_NQR_line_MHz": 1.34}, "Cu": {"Vzz_1e21_V_per_m2": 3.9, "asymmetry": 0.0, "Vzz_axis": "along c (towards a neighbouring Cu)", "isotope": "63Cu", "quadrupole_coupling_size_MHz": 20.7, "highest_NQR_line_MHz": 10.4}}}, "structure": {"cell": {"a": 6.188, "c": 4.907}, "sites": [["Ta", "8m", 0.1515, 0.3338, 0], ["Co", "2a", 0, 0, 0.25], ["Cu", "2c", 0.5, 0.5, 0.25]], "relaxed_in": "r²SCAN", "starting_structure": "a calculated one from the Alexandria database"}, "ground_state": {"method": "r²SCAN", "program": "dft", "energy_above_hull_meV_per_atom": 17, "magnetic_order": "none"}, "notes_on_the_results": {"notes": ["By Löwdin's projections, Cu's d orbitals hold 9.57 electrons, and dxy + dx²−y² − (dxz + dyz)/2 − dz² is −0.02, with z along the axis of Vzz. These counts move charge from anions to cations, so they compare only between sites with like neighbours, and to about 0.03 electron. A positive imbalance makes Vzz more positive, but uneven p orbitals, which aren't counted, often outweigh it.", "At Ta and Co, a coarser mesh of k-points may change the gradient by up to a quarter, or by 0.04 × 10²¹ V/m² where it is small."]}, "run_times": {"this_property": ["r²SCAN single point with electric field gradients (12 atoms, 1,008 k-points): 15 s on 16 vCPUs (AMD EPYC).", "r²SCAN single point with electric field gradients (12 atoms, 448 k-points): 26 s on 4 vCPUs (AMD EPYC).", "r²SCAN single point (12 atoms, 448 k-points): 39 s on 4 vCPUs (AMD EPYC).", "Together these used 8.3 vCPU-minutes."]}}